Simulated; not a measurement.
{"formula": "C32H24N2O2", "space_group": "P-1", "property": "Bader charges", "method": {"name": "r²SCAN+rVV10, with Bader's analysis of the density", "program": "our DFT code", "known_error": "In our tests on over 100 crystals, our DFT code's and VASP's mean charges of an element differed by 0.01 e in the median, and by about 0.3 e at most, in perchlorates, where our DFT code's match a calculation with all the electrons."}, "notes": ["Sites are numbered by element in the order of the structure's list, and are given only where an element's atoms differ by 0.05 e or more.", "A Bader charge is not an oxidation state: in a salt it's usually smaller, and in an alloy it also counts how the atoms share the space.", "Our own script averages the atoms' charges, and gives any maximum of the density on a bond between two like atoms of a non-metal or metalloid to those atoms."], "caution": "The crystal's structure or ground state is in some doubt; see the notes after the results.", "structure": {"cell": {"a": 5.776, "b": 7.855, "c": 12.697, "alpha": 73.54, "beta": 81.48, "gamma": 86.15}, "sites": [["C", "2i", 0.0073, 0.2431, 0.1166], ["C", "2i", 0.0567, 0.5878, 0.7495], ["C", "2i", 0.121, 0.3135, 0.3045], ["C", "2i", 0.1144, 0.6192, 0.8459], ["C", "2i", 0.1849, 0.1457, 0.1708], ["C", "2i", 0.2441, 0.1811, 0.2648], ["C", "2i", 0.2583, 0.1641, 0.6737], ["C", "2i", 0.2972, 0.2311, 0.851], ["C", "2i", 0.2963, 0.5198, 0.9067], ["C", "2i", 0.3076, 0.6987, 0.4257], ["C", "2i", 0.341, 0.1614, 0.5657], ["C", "2i", 0.3927, 0.2343, 0.7333], ["C", "2i", 0.3888, 0.6986, 0.3168], ["C", "2i", 0.4122, 0.5655, 0.9829], ["C", "2i", 0.4207, 0.6994, 0.0394], ["C", "2i", 0.4421, 0.7685, 0.4848], ["H", "2i", 0.0408, 0.7881, 0.9549], ["H", "2i", 0.0879, 0.1113, 0.7121], ["H", "2i", 0.1639, 0.3411, 0.3782], ["H", "2i", 0.1069, 0.2489, 0.8597], ["H", "2i", 0.1537, 0.49, 0.7142], ["H", "2i", 0.1378, 0.6446, 0.4641], ["H", "2i", 0.2352, 0.1042, 0.5213], ["H", "2i", 0.2755, 0.0407, 0.1396], ["H", "2i", 0.283, 0.645, 0.2707], ["H", "2i", 0.3344, 0.1002, 0.9062], ["H", "2i", 0.3839, 0.1048, 0.3068], ["H", "2i", 0.3783, 0.7683, 0.5696], ["O", "2i", 0.307, 0.8369, 0.0405], ["N", "2i", 0.3949, 0.3593, 0.8946]], "relaxed_in": "r²SCAN+rVV10", "starting_structure": "a measured one from the Crystallography Open Database"}, "values": {"mean_charges_e": {"C": 0.1, "H": 0.07, "O": -1.23, "N": -1.24}, "charges_of_unlike_sites_e": {"C1": -0.05, "C2": -0.06, "C3": -0.04, "C4": 0.0, "C5": -0.04, "C6": -0.05, "C7": -0.06, "C8": 0.34, "C9": 0.43, "C10": -0.04, "C11": -0.05, "C12": -0.04, "C13": -0.04, "C14": -0.02, "C15": 1.37, "C16": -0.04, "H1": 0.11, "H2": 0.06, "H3": 0.05, "H4": 0.07, "H5": 0.07, "H6": 0.04, "H7": 0.05, "H8": 0.1, "H9": 0.06, "H10": 0.12, "H11": 0.07, "H12": 0.05}, "mean_basin_volumes_Å3": {"C": 10.5, "H": 6.2, "O": 17.0, "N": 10.7}}, "ground_state": {"method": "r²SCAN+rVV10", "program": "our DFT code", "energy_above_hull_meV_per_atom": 186, "magnetic_order": "none"}, "notes_on_the_results": {"notes": ["The remaining notes are on the crystal's structure and ground state.", "In our tests on crystals of molecules, so narrow a gap in r²SCAN+rVV10 was typically 25 to 40% narrower than HSE06's, which may itself be too narrow."]}, "run_times": {"this_property": ["Our DFT code, r²SCAN+rVV10 single point with Bader charges (60 atoms, 84 k-points): 44 s on 16 vCPUs (Intel Xeon)."]}}